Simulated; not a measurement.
{"formula": "KI", "space_group": "Pm-3m", "property": "dielectric response", "method": {"name": "r²SCAN perturbation theory for the field, and r²SCAN+rVV10 finite displacements for the vibrations, at 0 K", "program": "dft", "known_error": "In our tests against measurements, in r²SCAN, electronic permittivities of main-group and closed-shell compounds were typically 4% too high (65 crystals), and static ones under 20 were 4% off (85, mostly measured at room temperature)."}, "notes": ["The indices and the reflectance, at normal incidence, hold well below the gap and above the vibrations, and the polarisability is by Clausius and Mossotti's relation.", "The listed frequencies are harmonic, at Γ and transverse, with each degenerate set given once. Stability away from Γ wasn't calculated.", "The values leave out spin–orbit coupling.", "The remaining notes are on the crystal's structure and ground state.", "A real form can lie above another if it is made at high pressure or temperature. DFT can also misrank two forms, as r²SCAN puts rutile above anatase, and hcp Co above bcc.", "The gap of a halide in r²SCAN+rVV10 is typically 25 to 35% too narrow, by our tests."], "structure": {"cell": {"a": 4.238}, "sites": [["K", "1a", 0, 0, 0], ["I", "1b", 0.5, 0.5, 0.5]], "relaxed_in": "r²SCAN+rVV10", "starting_structure": "a calculated one from the Materials Project"}, "values": {"static_permittivity": 7.53, "electronic_permittivity": 3.13, "ionic_permittivity": 4.4, "refractive_index": 1.77, "principal_refractive_indices": [1.769, 1.769, 1.769], "birefringence": 0.0, "reflectance_below_the_gap": 0.077, "electronic_polarisability_Å3_per_formula_unit": 7.55, "static_permittivity_tensor": [[7.53, 0, 0], [0, 7.53, 0], [0, 0, 7.53]], "electronic_permittivity_tensor": [[3.13, 0, 0], [0, 3.13, 0], [0, 0, 3.13]], "born_charges_e": [{"site": "K", "mean": 1.21}, {"site": "I", "mean": -1.21}], "infrared_active_frequencies_cm-1": [85], "permittivity_that_each_adds": [4.4], "other_optical_frequencies_cm-1": [], "highest_polar_longitudinal_frequency_cm-1": 132}, "measured": ["Measured on KI (Fm-3m): electronic permittivity 2.7.", "Measured on KI (NaCl structure, Fm-3m): electronic permittivity 2.69 (square of refractive index).", "Measured on KI (NaCl type, Fm-3m): electronic permittivity 2.69.", "Measured on KI (Fm-3m): highest zone-centre phonon 101 cm⁻¹ (film, far-infrared transmission).", "Measured on KI (cubic, Fm-3m): refractive index 1.6664 (at 589 nm).", "Measured on KI (Fm-3m): refractive index 1.6581 (at 656 nm, 298 K).", "Measured on KI (cubic, Fm-3m): refractive index 1.677 (at 589 nm, 298 K).", "Measured on KI (NaCl structure, Fm-3m): static permittivity 4.94.", "Measured on KI (Fm-3m): static permittivity 5.1.", "Measured on KI (phase not stated): static permittivity 5.1 (long-wave electrical value).", "Measured on KI (cubic, Fm-3m): zone-centre LO phonon 139 cm⁻¹.", "Measured on KI (rock salt, Fm-3m): zone-centre LO phonon 141 cm⁻¹.", "Measured on KI (Fm-3m): zone-centre LO phonon 141 cm⁻¹ (at 77 or 295 K)."], "ground_state": {"method": "r²SCAN+rVV10", "program": "dft", "energy_above_hull_meV_per_atom": 41, "magnetic_order": "none"}, "notes_on_the_results": {"notes": ["The ions' part of the static permittivity comes from the vibration at 85 cm⁻¹, whose kinetic energy is 76% K and 24% I.", "The structure's symmetry forbids piezoelectricity.", "The remaining notes are on the crystal's structure and ground state.", "The crystal lies 41 meV per atom above another structure of this formula, a measured one (COD 9008654) in space group Fm-3m."]}, "run_times": {"this_property": ["r²SCAN+rVV10 finite-difference Γ-point phonons with their ground state (2 atoms, 108 k-points): 10 s on 4 vCPUs (Intel Xeon).", "r²SCAN DFPT permittivity and Born charges with their ground state (2 atoms, 108 k-points, further k-points of its own for the field's response): 10 s on 4 vCPUs (Intel Xeon).", "Together these used 80 vCPU-seconds."]}}